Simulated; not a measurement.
{"series": "Loss of Cl from MCl3(OiPr) as a radical, in the gas", "what_changes": "the central atom, M", "about": "These values are gathered from the members' own records, and the series may have further members that aren't given here. A pair of members is compared in the methods that have both. The methods disagree on it if two put it in opposite orders, each by more than any stated margin, and it's otherwise too close to tell if one is within that margin. Signs are counted likewise. A percentage is null where the mean size is within the margin. Agreement between methods doesn't show that they're right.", "quantities": [{"quantity": "the reaction's enthalpy at 298 K, in kJ/mol", "methods_and_checks": [{"for": ["TiCl3(OiPr)", "ZrCl3(OiPr)", "HfCl3(OiPr)"], "about": "Single points, in Gaussian bases, on PBE0-D3(BJ) structures, with shared vibrational and spin–orbit terms. CCSD(T) is in a triple-zeta basis, with MP2's correction to quadruple zeta. A member may never have been made. The check that follows covers only the members that are marked as within it. On 30 measured transition metals' bond enthalpies (nearly all to F, Cl or methyl, and none of them to Zr or Hf), ωB97M-V is off by a mean of 18 kJ/mol (4.8%), and passes the marks that were set beforehand."}, {"for": ["SiCl3(OiPr)", "GeCl3(OiPr)", "SnCl3(OiPr)"], "about": "Single points, in Gaussian bases, on PBE0-D3(BJ) structures, with shared vibrational and spin–orbit terms. CCSD(T) is in a triple-zeta basis, with MP2's correction to quadruple zeta. A member may never have been made. The check that follows covers only the members that are marked as within it. On 36 measured main-group bond enthalpies (nearly all to H, halogens or alkyls, and none of them to Ga or In), ωB97M-V is off by a mean of 10 kJ/mol (3.1%), and passes the marks that were set beforehand."}], "members": [{"member": "TiCl3(OiPr)", "note": "It's within the check.", "ωB97M-V": 371.8, "PBE0-D3(BJ)": 386.8, "r²SCAN-D4": 419.7, "ωB97M(2)": 394.5, "CCSD(T)": 391.2}, {"member": "ZrCl3(OiPr)", "ωB97M-V": 486.3, "PBE0-D3(BJ)": 484.1, "r²SCAN-D4": 490.1, "ωB97M(2)": 484.8, "CCSD(T)": 481.2}, {"member": "HfCl3(OiPr)", "ωB97M-V": 512.6, "PBE0-D3(BJ)": 506.6, "r²SCAN-D4": 511.0, "ωB97M(2)": 510.0, "CCSD(T)": 509.3}, {"member": "SiCl3(OiPr)", "note": "It's within the check.", "ωB97M-V": 477.8, "PBE0-D3(BJ)": 457.9, "r²SCAN-D4": 456.4, "ωB97M(2)": 472.9, "CCSD(T)": 467.5}, {"member": "GeCl3(OiPr)", "note": "It's within the check.", "ωB97M-V": 377.2, "PBE0-D3(BJ)": 371.2, "r²SCAN-D4": 367.2, "ωB97M(2)": 383.3, "CCSD(T)": 381.2}, {"member": "SnCl3(OiPr)", "note": "It's within the check.", "ωB97M-V": 354.3, "PBE0-D3(BJ)": 344.9, "r²SCAN-D4": 341.7, "ωB97M(2)": 356.1, "CCSD(T)": 351.0}], "agreement": {"margin": 4.0, "all methods": {"on_each_member's_sign": {"agree": 6, "disagree": 0}, "on_each_pair's_order": {"agree": 14, "disagree": 1}}, "PBE0-D3(BJ) against ωB97M-V": {"on_each_member's_sign": {"agree": 6, "disagree": 0}, "on_each_pair's_order": {"agree": 14, "disagree": 1}, "mean_difference": -4.75, "mean_absolute_difference_as_percent_of_the_mean_size": 2.3, "mean_absolute_difference_in_changes_between_members_as_percent_of_their_mean_size": 15.9}, "r²SCAN-D4 against ωB97M-V": {"on_each_member's_sign": {"agree": 6, "disagree": 0}, "on_each_pair's_order": {"agree": 14, "disagree": 1}, "mean_difference": 1.02, "mean_absolute_difference_as_percent_of_the_mean_size": 3.8, "mean_absolute_difference_in_changes_between_members_as_percent_of_their_mean_size": 32.7}, "ωB97M(2) against ωB97M-V": {"on_each_member's_sign": {"agree": 6, "disagree": 0}, "on_each_pair's_order": {"agree": 14, "disagree": 1}, "mean_difference": 3.6, "mean_absolute_difference_as_percent_of_the_mean_size": 1.5, "mean_absolute_difference_in_changes_between_members_as_percent_of_their_mean_size": 13.5}, "CCSD(T) against ωB97M-V": {"on_each_member's_sign": {"agree": 6, "disagree": 0}, "on_each_pair's_order": {"agree": 14, "disagree": 1}, "mean_difference": 0.233, "mean_absolute_difference_as_percent_of_the_mean_size": 1.8, "mean_absolute_difference_in_changes_between_members_as_percent_of_their_mean_size": 14.2}}}, {"quantity": "the length of the bond that breaks, in Å", "methods_and_checks": ["Relaxed in PBE0-D3(BJ), in the DFT code. On 33 measured gas-phase bond lengths, PBE0-D3(BJ) is off by a mean of 0.009 Å (0.5%), and passes the marks that were set beforehand."], "members": [{"member": "TiCl3(OiPr)", "PBE0-D3(BJ)": 2.192}, {"member": "ZrCl3(OiPr)", "PBE0-D3(BJ)": 2.345}, {"member": "HfCl3(OiPr)", "PBE0-D3(BJ)": 2.328}, {"member": "SiCl3(OiPr)", "PBE0-D3(BJ)": 2.036}, {"member": "GeCl3(OiPr)", "PBE0-D3(BJ)": 2.126}, {"member": "SnCl3(OiPr)", "PBE0-D3(BJ)": 2.304}]}]}